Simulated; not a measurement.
{"formula": "Cd2SeS", "space_group": "P-4m2", "property": "point defect", "of": {"defect": "In on Cd's site"}, "method": {"name": "r²SCAN+rVV10 supercell at one k-point, searched from several starting structures in PBEsol, corrected for its size, and set against HSE06's band edges", "program": "VASP 6.6.1, with our DFT code for the band edges and the permittivity, and pydefect 0.10.1 for the correction"}, "notes": ["Charges from +1 to −1 were calculated, in a supercell of 48 atoms whose images lie 11.2 Å apart. There, at one mean-value k-point, away from Γ, VASP relaxed eleven defect structures with PBEsol, and then, with r²SCAN+rVV10, the best at each charge that the defect held. A relaxation stops, often at its first step in the second functional, once it is predicted to gain under 4 meV more in the first or 8 meV in the second, and that gain is counted. One that runs out of steps may have up to 50 meV left. The size correction (after Kumagai and Oba) uses a static permittivity of 9.4.", "Only the nearest neighbours are listed, so longer bonds may be left out.", "The remaining notes are on the crystal's structure and ground state.", "The gap in r²SCAN+rVV10 is typically 20 to 30% too narrow, by our tests."], "caution": "Some of these results are doubtful; see the notes after them.", "structure": {"cell": {"a": 4.226, "c": 5.973}, "sites": [["Cd", "2g", 0, 0.5, 0.2621], ["Se", "1a", 0, 0, 0], ["S", "1c", 0.5, 0.5, 0.5]], "relaxed_in": "r²SCAN+rVV10", "starting_structure": "a calculated one from the Open Quantum Materials Database"}, "values": {"host_band_gap_eV": 1.76, "stable_charges": [1, 0], "transition_levels": [{"charges": "+1/0", "above_valence_band_eV": 1.74, "below_conduction_band_eV": 0.02, "kind": "shallow donor"}], "formation_energy_with_fermi_level_at_valence_band_top_eV": {"+1": -1.39, "0": 0.35}, "formation_energy_with_fermi_level_in_mid_gap_eV": -0.51, "growth_for_these_energies": {"favours_the_defect": "most", "chemical_potentials_from_elements_at_0_K_eV": {"In": 0.0, "Cd": -0.14}, "in_equilibrium_with": ["the phases into which the crystal would decompose, in its place", "solid CdSe from the Materials Project", "solid InSe from the Materials Project"]}}, "ground_state": {"method": "r²SCAN+rVV10", "program": "our DFT code", "energy_above_hull_meV_per_atom": 7, "magnetic_order": "none"}, "notes_on_the_results": {"notes": ["Aligned by the mean electrostatic potential, HSE06's valence-band top lies 0.31 eV below r²SCAN+rVV10's, and its conduction-band bottom 0.25 eV above r²SCAN+rVV10's, whose gap is 1.20 eV with the supercell's settings. Unless it is said below, a deep level stays put while those edges move, so its depth changes by that edge's shift.", "The level (+1/0) is shallow: no deeper state of its electron was found by a search that began in PBEsol, and a hydrogen-like model with a calculated band mass of 0.13 free-electron masses binds it by roughly 0.021 eV.", "At a charge of +1, it has 2 S at 2.48 Å and 2 Se at 2.57 Å, where Cd had 2 S at 2.55 Å and 2 Se at 2.63 Å.", "These energies put the crystal 7 meV per atom above its competing phases of other formulas, which is within the functional's error, so it is taken as level with them, which narrows the chemical potentials' range or fixes them.", "With the Fermi level at the valence-band top, the formation energy is 3.21 eV at a charge of −1. By these runs that charge is never stable, and in a larger cell the defect may not keep it.", "With the Fermi level less than 1.39 eV above the valence-band top its energy is below zero, so it would form until it had pushed the Fermi level back."], "on_the_method": {"known_error": "Twenty donors' levels were 0.15 eV from measured ones on average, but the seven deeper than 0.1 eV were 0.4 off and the worst 1.4; formation energies were 0.5 eV off for Schottky and Frenkel pairs, nearly all in halides, and a like calculation of neutral oxygen vacancies was 0.8 eV off."}}, "run_times": {"this_property": ["Our DFT code, r²SCAN single point, 2 runs (4 atoms): 4 s (96 k-points) and 8 s (392 k-points) on 4 vCPUs (AMD EPYC).", "Our DFT code, r²SCAN single point with band energies, 2 runs (4 atoms, 96 k-points): 6 s (bands at 3 k-points) and 7 s (bands at 78 k-points) on 4 vCPUs (AMD EPYC).", "Our DFT code, HSE06 single point with band energies (4 atoms, 245 k-points, bands at 1 k-point): 75 s on 16 vCPUs (Intel Xeon).", "Our DFT code, r²SCAN single point with band energies (4 atoms, 245 k-points, bands at 4 k-points): 10 s on 4 vCPUs (Intel Xeon).", "Our DFT code, r²SCAN DFPT Γ-point phonons, permittivity and Born charges with their ground state (4 atoms, 216 k-points, 1,000-point k-mesh for the density and further k-points of its own for the field's response): 3.3 min on 4 vCPUs (Intel Xeon).", "pydefect, finite-size charge corrections, 13 runs: 2 to 3 s each on 4 vCPUs, summing to 29 s.", "Its runs, timed or not, include those on the perfect crystal, and any on an element, but not those behind its hull of competing phases."]}}